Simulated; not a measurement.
{"material": "A free film of cubic (fluorite, Fm-3m) CeO2 with (110) faces, 5 layers of cations thick, at its crystal's own lattice, bare", "series": ["A free film of cubic (fluorite, Fm-3m) CeO2 with (110) faces, at its crystal's own lattice, bare. What changes is the thickness."], "method": "Plane-wave PAW DFT in VASP 6.6.1, with static nuclei and a 600 eV cutoff, on a neutral periodic film of Ce10O20 with 14 Å of vacuum and a dipole correction. It was cut from the crystal's r²SCAN+rVV10 structure (indexed on a cell of 5.427, 5.427 and 5.427 Å at 90.0°, 90.0° and 90.0°), with a face of 5.427 × 7.675 Å at 90.0°. Energies are on a 2×1 k-mesh that is shifted off Γ. Levels are on a 2×2 one with Γ, which can miss a band's edge, and so are HSE06's energies, as differences from r²SCAN+rVV10's. One-shot HSE06 is HSE06's energy and levels on r²SCAN+rVV10's orbitals, without self-consistency. There is no vibrational energy, substrate or electrode. The learned potential PET-MAD, with an electrostatic term of ours, relaxed 239 arrangements of a face on 1 cut between the layers of cations, with the inside held, and then 10 whole films. It also relaxed 1 start made from the forms that like films take at another thickness or strain, in a smaller cell or in a like compound. With steps from PET-MAD, r²SCAN+rVV10 relaxed 1 structure. No larger cell was searched, and no other phase unless this film or a like one fell into it. Every atom was free, with no symmetry. The other functionals' values are single points on that structure and on its crystal's. By our own marks, a film keeps its phase if at most a twentieth of its middle layers' bonds break, as few are new, and as vectors they lie within 0.35 Å of the crystal's on average. A bond that moves by over 1.2 Å counts as broken.", "known_errors": ["r²SCAN+rVV10's bare surface energies, as means over Wulff shapes, against 17 measured on oxides, nearly all by calorimetry on powders: 28% off on average (our mark is 25%), and 7 are too large in size; the changes between them are 79% off (mark 50%), and 37 of 49 go the right way. This missed our marks. The measurements disagree too: monoclinic ZrO2 has 3.45 J/m² by its heat of solution (Radha et al., 2009), and 1.93 by that of adsorbing water (Drazin and Castro, 2015).", "r²SCAN+rVV10's shifts of the outer atoms, against 18 from diffraction on TiO2, Al2O3, MgO and ZnO: 64% off on average (our mark is 40%), and 12 are too large in size; 16 of 18 have the right sign. This missed our marks.", "The crystals' ionisation energies in HSE06, one-shot or self-consistent, against 9 from photoemission on oxides and GaN: 7% off on average (our mark is 10%), and 3 are too large in size; the changes between them are 71% off (mark 50%), and 24 of 27 go the right way. This missed our marks.", "A search with twice the effort, from another seed, found a lower form, by over 0.02 J/m², in 0 of 40 bare films that keep their phase. The largest gain was 0.00 J/m², or 0% of their mean surface energy.", "The records give the forms so found, but a film with no such start may have missed as much.", "In PBEsol, Quantum ESPRESSO's energies for each area differ from VASP's by 1.1% on average, in 82 of our bare films.", "On average over the 20 of our bare CeO2 films that had both, one-shot HSE06 differs from self-consistent HSE06 by 1.1% in the energy for each area, -0.05 eV (-0.7%) in the ionisation energy and +1.02 eV (+32.1%) in the gap."], "doubts": ["Some of these results are doubtful; see the notes after them."], "thickness_at_the_crystal's_density_nm": 0.96, "r²SCAN+rVV10_phase": "Of the 48 bonds that its middle has as cut, it has broken 0, and it has made 0 new. As vectors they lie 0.07 Å from the crystal's. The coordination there is 8.0. So it keeps its phase.", "energies": {"about": "The film's energy over that of its crystal, for the area of its two faces, so it's their mean.", "surface_energy_J_per_m2": {"r²SCAN+rVV10": 1.448, "r²SCAN": 1.234, "PBEsol": 1.172, "LDA": 1.359, "one-shot HSE06": 1.187, "HSE06": 1.194, "spread_as_percent_of_the_main_value": 19}, "the_compound's_usual_phase": "cubic (fluorite, Fm-3m)", "the_film's_energy_over_that_phase's_crystal_meV_per_cation": {"r²SCAN+rVV10": 752.9, "r²SCAN": 641.6, "PBEsol": 609.1, "LDA": 706.7, "one-shot HSE06": 617.2, "HSE06": 620.7}}, "r²SCAN+rVV10_stress": {"about": "The film's stress beyond its crystal's, as the mean of its two faces. It's positive where a face would shrink, and x is along the cell's first axis.", "surface_stress_N_per_m": {"xx": -0.38, "yy": 3.76, "xy": 0.01}}, "levels_eV": {"the_top's_vacuum_over_the_bottom's": {"r²SCAN+rVV10": 0.0, "r²SCAN": 0.0, "PBEsol": 0.0, "LDA": 0.0, "HSE06": 0.0}, "about_the_edges": "Against the vacuum beside each face. The film's own edges are its last filled and first empty levels, wherever in the film they lie. The crystal's edges are those of the bulk, placed by the mean potential at the middle layers' cations, so they leave out surface states and confinement.", "the_film's_own_edges": {"r²SCAN+rVV10": {"top": {"ionisation_energy": 5.03, "electron_affinity": 3.29}, "bottom": {"ionisation_energy": 5.03, "electron_affinity": 3.29}, "gap": 1.75}, "one-shot HSE06": {"top": {"ionisation_energy": 5.6, "electron_affinity": 1.57}, "bottom": {"ionisation_energy": 5.6, "electron_affinity": 1.57}, "gap": 4.03}, "HSE06": {"top": {"ionisation_energy": 5.57, "electron_affinity": 2.58}, "bottom": {"ionisation_energy": 5.57, "electron_affinity": 2.58}, "gap": 2.99}}, "the_crystal's_edges": {"r²SCAN+rVV10": {"top": {"ionisation_energy": 5.48, "electron_affinity": 3.29}, "bottom": {"ionisation_energy": 5.48, "electron_affinity": 3.29}, "gap": 2.18}, "one-shot HSE06": {"top": {"ionisation_energy": 6.01, "electron_affinity": 1.57}, "bottom": {"ionisation_energy": 6.01, "electron_affinity": 1.57}, "gap": 4.44}, "HSE06": {"top": {"ionisation_energy": 6.08, "electron_affinity": 2.58}, "bottom": {"ionisation_energy": 6.08, "electron_affinity": 2.58}, "gap": 3.5}}}, "r²SCAN+rVV10_structure": {"about": "Coordinations are Hoppe's effective ones, with their weighted bond lengths. An anion's charge is Bader's, with its hydrogens'. A face's anions are those down to 1.2 Å under its outer layer of cations.", "space_group_within_0.05_A": "Pmmm", "its_cut_leaves_two_like_faces": true, "the_crystal": {"coordination": 8.0, "bond_A": 2.35, "bader_charge_e": 2.38, "anions": ["8 O on 4 cations at 2.35 Å, -1.19 e"]}, "layers_of_cations_from_the_top": {"coordination": [5.9, 7.9, 8.0, 7.9, 5.9], "bond_A": [2.276, 2.354, 2.348, 2.354, 2.276], "bader_charge_e": [2.31, 2.38, 2.38, 2.38, 2.31]}, "spacings_between_them_A": [1.688, 1.996, 1.995, 1.688], "their_changes_from_the_crystal's_percent": [-12.0, 4.0, 4.0, -12.0], "each_face's_anions_and_any_foreign_ones_inside": {"top": ["4 O on 3 cations at 2.31 Å, -1.16 e"], "bottom": ["4 O on 3 cations at 2.31 Å, -1.16 e"]}, "cell_A": [[5.427, 0.0, 0.0], [0.0, 7.675, 0.0], [0.0, 0.0, 21.6]], "fractional_positions": {"O": "0.2374 0.2502 0.6761; 0.7635 0.7503 0.6761; 0.2374 0.7496 0.6761; 0.7635 0.2497 0.6761; 0.2491 0.0000 0.5891; 0.7518 0.5001 0.5891; 0.2491 0.5000 0.5890; 0.7518 0.0000 0.5890; 0.2497 0.7502 0.5000; 0.2497 0.2498 0.5000; 0.7514 0.2502 0.5000; 0.7514 0.7498 0.5000; 0.2492 0.5000 0.4110; 0.7519 0.0000 0.4110; 0.2491 0.0000 0.4109; 0.7519 0.5000 0.4109; 0.2377 0.2503 0.3239; 0.2377 0.7497 0.3239; 0.7639 0.7504 0.3239; 0.7639 0.2497 0.3239", "Ce": "0.0003 0.0002 0.6705; 0.0006 0.5002 0.6705; 0.5005 0.7500 0.5924; 0.5005 0.2500 0.5924; 0.0005 0.5000 0.5000; 0.0006 0.0000 0.5000; 0.5006 0.7500 0.4076; 0.5006 0.2500 0.4076; 0.0005 0.0000 0.3295; 0.0009 0.5000 0.3295"}}, "notes_on_the_results": {"doubts": ["There is no energy in PBEsol in Quantum ESPRESSO, as a run of the film or of its references failed."]}, "run_times": ["a search of the faces with the learned potential PET-MAD, 2 runs (30 atoms): 188 to 373 s each on 16 vCPUs (AMD EPYC, Intel Xeon).", "relaxations with the learned potential PET-MAD (30 atoms): 49 s on 8 vCPUs (AMD EPYC).", "a PBEsol single point in Quantum ESPRESSO, with no result: 3 s on 16 vCPUs (AMD EPYC).", "a PBEsol single point in Quantum ESPRESSO, with no result: 2 s on 8 vCPUs (Intel Xeon)."]}